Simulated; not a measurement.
{"formula": "Sr2NpHfO6", "space_group": "C2/m", "property": "magnetic ground state among collinear orders", "method": {"name": "r²SCAN", "program": "dft", "known_error": "On compounds of Ce, Yb and the actinides in our tests, it told rightly whether a magnet has a net moment or is an antiferromagnet in 29 of 41, and gave moments to 30 of 43 that have no magnetic order."}, "notes": ["The moments are spins alone, and a site's is that within a sphere whose radius is about 0.4 of its atom's shortest bond.", "The values with spin–orbit coupling rest on a further run, with no atom moved and the spins started along c. All the others leave it out. A small change in an actinide's spin doesn't show that the coupling matters little.", "A partly filled 5f shell has several states in r²SCAN, and a calculation can end in one that is up to 0.1 eV per atom above the lowest, with another gap and another ranking of the magnetic orders.", "The moments on neptunium are the spins alone, without the orbital moment, which opposes the spin and is usually as large or larger. The real moments on neptunium, and their order, may be quite different, or they may vanish.", "r²SCAN puts the filled 5f levels of neptunium too high and the empty ones too low, so the real gap may be much wider than r²SCAN's, as it was by 1.5 to 2 eV in our tests of three dioxides.", "With spin–orbit coupling a gap in r²SCAN is usually too narrow, so it needn't be nearer the real one than the gap without."], "caution": "Some of these results are doubtful; see the notes after them.", "values": {"magnetic_order": "antiferromagnetic", "kind_of_order_is_decided_in_this_method": true, "net_moment_μB_per_formula_unit": 0.0, "site_moments_μB": {"Np": [2.58, -2.58]}, "with_spin_orbit": {"sizes_of_spin_moments_μB": {"Np": 2.45}}, "without_it_on_the_same_k_points": {"sizes_of_spin_moments_μB": {"Np": 2.58}}, "list_of_orders": [{"order": "the ground state's order (spins opposed in all of the Np–Np pairs at 5.91 Å and 1/4 at 5.96 Å)", "energy_meV_per_magnetic_atom": -0.8}, {"order": "spins opposed in none of the Np–Np pairs at 5.91 Å and 3/4 at 5.96 Å", "energy_meV_per_magnetic_atom": -0.7}, {"order": "spins opposed in half of the Np–Np pairs at 5.91 Å and half at 5.96 Å", "energy_meV_per_magnetic_atom": -0.6}, {"order": "spins opposed in half of the Np–Np pairs at 5.91 Å and 3/4 at 5.96 Å", "energy_meV_per_magnetic_atom": -0.2}, {"order": "parallel spins", "energy_meV_per_magnetic_atom": 0}]}, "structure": {"cell": {"a": 10.208, "b": 5.951, "c": 5.966, "beta": 125.06}, "sites": [["Sr", "4i", 0.2483, 0, 0.7317], ["Np", "2a", 0, 0, 0], ["Hf", "2d", 0, 0.5, 0.5], ["O", "4i", 0.2596, 0, 0.1614], ["O", "8j", 0.0556, 0.2565, 0.3156]], "relaxed_in": "r²SCAN", "starting_structure": "a calculated one from the Open Quantum Materials Database"}, "ground_state": {"method": "r²SCAN", "program": "dft", "energy_above_hull_meV_per_atom": 27}, "notes_on_the_results": {"notes": ["By their coarse meshes of k-points, the list's energies can be several meV off.", "The lowest orders that were compared lie within 1 meV per magnetic atom of each other, so in this method the crystal would order only below about 10 K, if at all, unless other pairs of spins couple more strongly.", "Spins are opposed in all of the Np–Np pairs at 5.91 Å and in 1/4 at 5.96 Å.", "This is the lowest state found from seven collinear starts. The list's distances and energies, per Np, are from rougher runs with fewer k-points, on the structure relaxed from parallel spins. With the full k-points, and relaxed only where that promised a gain, this state lies 0.8 meV per Np below parallel spins. Relaxing this order promised next to no gain, so its structure is the one to which the parallel start relaxed. The list leaves out further states, from +0.1 up."]}}